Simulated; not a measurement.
{"material": "amorphous Sc₀.₆Ti₀.₄O₁.₇ on 4H-SiC", "family": "amorphous insulators on GaN and silicon carbide", "design": {"channel": "4H-SiC", "host": "Sc", "guest": "Ti", "share": 0.4, "nitrogen": 0}, "what": "one periodic stack of amorphous Sc₀.₆Ti₀.₄O₁.₇ and 4H-SiC(0001), with two interfaces", "formula": "Sc22Ti15C120H24O75Si120", "method": "Quenched from the melt with the learned potential PET-MAD, and partly relaxed in r²SCAN with the channel's inner planes held. The barriers use this stack's line-up, HSE06 edges for the channel, and dielectric-dependent PBE0 edges for the vibrating glass. The channel is two mirrored halves, whose backs are capped with hydrogen and face each other across a gap.", "check_against_measurements": {"summary": "Barriers for holes were compared with 18 photoemission values from three groups, mostly of simple oxides on GaN. A change of insulator within one group's values was 0.63 eV off, against 1.03 eV for predicting no change, but among the metal oxides alone it was hardly better than predicting no change. Barriers for electrons failed the same check (1.6 eV off, no better than no change), and oxynitrides, the interface's own dipole and the other properties are unchecked.", "properties": {"barrier for holes": {"bar": "missed, with an error in a change of 0.63 eV, where 0.5 was allowed and predicting no change gives 1.03", "least_change_taken_as_resolved": "0.65 eV"}}, "failed": {"barrier for electrons": "an error in a change of 1.63 eV, against a bar of 0.50 and 1.60 for predicting no change"}}, "known_limit": "Against 12 measured cases on GaN and SiC, ten of this method's conduction edges were within about 0.8 eV, as often high as low. MgO's was about 3 eV too low, and that of an oxide of Al and Ti 1.5 eV too high. So a change in the barrier for electrons between insulators was no better than predicting none.", "caveats": ["By our own rule, a cell is partly crystallised if its cations' strongest Bragg peak is over half a perfect crystal's. Glassy ones have 0.15 to 0.4 of it, and some lie between.", "The hybrid's gaps of these glasses can miss those of real films by about 2 eV either way. Silica's is 9.9 eV against a measured 8.9 (Afanas'ev and Stesmans, 2000), and MgO's barriers on GaN are 2.3 eV for holes and 0.1 for electrons, against a measured 1.2 and 2.8 (Supardan and colleagues, 2019)."], "quench_ps": 13.8, "partly_crystallised": false, "strongest_bragg_peak_of_the_cations": 0.299, "barriers_ev": {"electrons": 0.03, "holes": 2.065}, "r2scan_gap_at_one_k_point_ev": 1.721, "largest_force_left_ev_angstrom": 0.051, "structure_from_learned_potential": {"lattice_angstrom": [[9.228, 5.328, 0.0], [-9.228, 5.328, 0.0], [0.0, 0.0, 44.565]], "sites_fractional": [["Si", 0.0032, 0.5054, 0.6147], ["Si", 0.166, 0.8353, 0.6155], ["Si", 0.9992, 0.0056, 0.6141], ["Si", 0.1669, 0.3354, 0.6146], ["Si", 0.3368, 0.6692, 0.6152], ["Si", 0.3332, 0.1696, 0.6157], ["Si", 0.4998, 0.5, 0.6157], ["Si", 0.6661, 0.8357, 0.6145], ["Si", 0.499, 0.0037, 0.6173], ["Si", 0.6675, 0.3381, 0.615], ["Si", 0.8362, 0.6743, 0.6137], ["Si", 0.8345, 0.171, 0.6149], ["C", 0.17, 0.6701, 0.6011], ["C", 0.3327, 0.0021, 0.6018], ["C", 0.1667, 0.1696, 0.6007], ["C", 0.3345, 0.5013, 0.6012], ["C", 0.5004, 0.8371, 0.6015], ["C", 0.5005, 0.3355, 0.601], ["C", 0.6656, 0.6676, 0.6009], ["C", 0.8318, 0.003, 0.6005], ["C", 0.6669, 0.1699, 0.6018], ["C", 0.8357, 0.5054, 0.601], ["C", 0.0017, 0.8393, 0.6005], ["C", 0.0011, 0.3372, 0.6007], ["Si", 0.1675, 0.6673, 0.5586], ["Si", 0.3333, 0.0003, 0.5591], ["Si", 0.1667, 0.1671, 0.5585], ["Si", 0.3336, 0.5, 0.5586], ["Si", 0.4998, 0.8342, 0.5589], ["Si", 0.5, 0.3337, 0.5586], ["Si", 0.6661, 0.6664, 0.5585], ["Si", 0.8328, 0.0005, 0.5583], ["Si", 0.6663, 0.1669, 0.559], ["Si", 0.8337, 0.5008, 0.5585], ["Si", 0.0006, 0.8346, 0.5583], ["Si", 0.0001, 0.334, 0.5584], ["C", 0.1667, 0.5, 0.5444], ["C", 0.3333, 0.8333, 0.5444], ["C", 0.1667, 1.0, 0.5444], ["C", 0.3333, 0.3333, 0.5444], ["C", 0.5, 0.6667, 0.5444], ["C", 0.5, 0.1667, 0.5444], ["C", 0.6667, 0.5, 0.5444], ["C", 0.8333, 0.8333, 0.5444], ["C", 0.6667, 1.0, 0.5444], ["C", 0.8333, 0.3333, 0.5444], ["C", 0.0, 0.6667, 0.5444], ["C", 0.0, 0.1667, 0.5444], ["Si", 0.1667, 0.5, 0.5019], ["Si", 0.3333, 0.8333, 0.5019], ["Si", 0.1667, 1.0, 0.5019], ["Si", 0.3333, 0.3333, 0.5019], ["Si", 0.5, 0.6667, 0.5019], ["Si", 0.5, 0.1667, 0.5019], ["Si", 0.6667, 0.5, 0.5019], ["Si", 0.8333, 0.8333, 0.5019], ["Si", 0.6667, 1.0, 0.5019], ["Si", 0.8333, 0.3333, 0.5019], ["Si", 0.0, 0.6667, 0.5019], ["Si", 0.0, 0.1667, 0.5019], ["C", 0.1667, 0.6667, 0.4878], ["C", 0.3333, 0.0, 0.4878], ["C", 0.1667, 0.1667, 0.4878], ["C", 0.3333, 0.5, 0.4878], ["C", 0.5, 0.8333, 0.4878], ["C", 0.5, 0.3333, 0.4878], ["C", 0.6667, 0.6667, 0.4878], ["C", 0.8333, 0.0, 0.4878], ["C", 0.6667, 0.1667, 0.4878], ["C", 0.8333, 0.5, 0.4878], ["C", 0.0, 0.8333, 0.4878], ["C", 0.0, 0.3333, 0.4878], ["Si", 0.1667, 0.6667, 0.4454], ["Si", 0.3333, 0.0, 0.4454], ["Si", 0.1667, 0.1667, 0.4454], ["Si", 0.3333, 0.5, 0.4454], ["Si", 0.5, 0.8333, 0.4454], ["Si", 0.5, 0.3333, 0.4454], ["Si", 0.6667, 0.6667, 0.4454], ["Si", 0.8333, 0.0, 0.4454], ["Si", 0.6667, 0.1667, 0.4454], ["Si", 0.8333, 0.5, 0.4454], ["Si", 0.0, 0.8333, 0.4454], ["Si", 0.0, 0.3333, 0.4454], ["C", 1.0, 0.5, 0.4314], ["C", 0.1667, 0.8333, 0.4314], ["C", 0.0, 0.0, 0.4314], ["C", 0.1667, 0.3333, 0.4314], ["C", 0.3333, 0.6667, 0.4314], ["C", 0.3333, 0.1667, 0.4314], ["C", 0.5, 0.5, 0.4314], ["C", 0.6667, 0.8333, 0.4314], ["C", 0.5, 1.0, 0.4314], ["C", 0.6667, 0.3333, 0.4314], ["C", 0.8333, 0.6667, 0.4314], ["C", 0.8333, 0.1667, 0.4314], ["Si", 1.0, 0.5, 0.3889], ["Si", 0.1667, 0.8333, 0.3889], ["Si", 0.0, 0.0, 0.3889], ["Si", 0.1667, 0.3333, 0.3889], ["Si", 0.3333, 0.6667, 0.3889], ["Si", 0.3333, 0.1667, 0.3889], ["Si", 0.5, 0.5, 0.3889], ["Si", 0.6667, 0.8333, 0.3889], ["Si", 0.5, 1.0, 0.3889], ["Si", 0.6667, 0.3333, 0.3889], ["Si", 0.8333, 0.6667, 0.3889], ["Si", 0.8333, 0.1667, 0.3889], ["C", 0.1667, 0.6667, 0.3748], ["C", 0.3333, 0.0, 0.3748], ["C", 0.1667, 0.1667, 0.3748], ["C", 0.3333, 0.5, 0.3748], ["C", 0.5, 0.8333, 0.3748], ["C", 0.5, 0.3333, 0.3748], ["C", 0.6667, 0.6667, 0.3748], ["C", 0.8333, 0.0, 0.3748], ["C", 0.6667, 0.1667, 0.3748], ["C", 0.8333, 0.5, 0.3748], ["C", 0.0, 0.8333, 0.3748], ["C", 0.0, 0.3333, 0.3748], ["H", 0.1667, 0.6667, 0.3508], ["H", 0.3333, 0.0, 0.3508], ["H", 0.1667, 0.1667, 0.3508], ["H", 0.3333, 0.5, 0.3508], ["H", 0.5, 0.8333, 0.3508], ["H", 0.5, 0.3333, 0.3508], ["H", 0.6667, 0.6667, 0.3508], ["H", 0.8333, 0.0, 0.3508], ["H", 0.6667, 0.1667, 0.3508], ["H", 0.8333, 0.5, 0.3508], ["H", 0.0, 0.8333, 0.3508], ["H", 0.0, 0.3333, 0.3508], ["Si", 0.0002, 0.4998, 0.9996], ["Si", 0.1673, 0.8319, 0.9989], ["Si", 0.9997, 0.0012, 0.9979], ["Si", 0.1673, 0.335, 0.0008], ["Si", 0.3323, 0.6677, 0.9993], ["Si", 0.3312, 0.1671, 0.9991], ["Si", 0.5032, 0.4998, 0.9998], ["Si", 0.6681, 0.8341, 0.9987], ["Si", 0.5002, 0.9979, 1.0], ["Si", 0.6647, 0.3302, 0.0003], ["Si", 0.8334, 0.6633, 0.9985], ["Si", 0.8338, 0.1665, 0.9997], ["C", 0.1658, 0.6665, 0.0141], ["C", 0.3326, 1.0, 0.0132], ["C", 0.1651, 0.1663, 0.0137], ["C", 0.336, 0.5019, 0.0135], ["C", 0.5003, 0.8317, 0.0138], ["C", 0.4986, 0.3315, 0.0141], ["C", 0.669, 0.6669, 0.013], ["C", 0.8346, 0.9998, 0.0138], ["C", 0.666, 0.1652, 0.0137], ["C", 0.833, 0.4983, 0.0137], ["C", 0.9999, 0.8328, 0.0121], ["C", 0.0003, 0.3344, 0.014], ["Si", 0.1665, 0.6668, 0.0564], ["Si", 0.333, 0.9999, 0.056], ["Si", 0.1659, 0.1663, 0.0562], ["Si", 0.3341, 0.5007, 0.0563], ["Si", 0.5001, 0.8329, 0.0562], ["Si", 0.4995, 0.3329, 0.0564], ["Si", 0.6674, 0.6669, 0.0559], ["Si", 0.8338, 0.9999, 0.0561], ["Si", 0.6665, 0.1662, 0.0563], ["Si", 0.8334, 0.4999, 0.0563], ["Si", 0.9997, 0.8332, 0.0556], ["Si", 1.0, 0.3335, 0.0564], ["C", 0.1667, 0.5, 0.0705], ["C", 0.3333, 0.8333, 0.0705], ["C", 0.1667, 1.0, 0.0705], ["C", 0.3333, 0.3333, 0.0705], ["C", 0.5, 0.6667, 0.0705], ["C", 0.5, 0.1667, 0.0705], ["C", 0.6667, 0.5, 0.0705], ["C", 0.8333, 0.8333, 0.0705], ["C", 0.6667, 1.0, 0.0705], ["C", 0.8333, 0.3333, 0.0705], ["C", 0.0, 0.6667, 0.0705], ["C", 0.0, 0.1667, 0.0705], ["Si", 0.1667, 0.5, 0.113], ["Si", 0.3333, 0.8333, 0.113], ["Si", 0.1667, 1.0, 0.113], ["Si", 0.3333, 0.3333, 0.113], ["Si", 0.5, 0.6667, 0.113], ["Si", 0.5, 0.1667, 0.113], ["Si", 0.6667, 0.5, 0.113], ["Si", 0.8333, 0.8333, 0.113], ["Si", 0.6667, 1.0, 0.113], ["Si", 0.8333, 0.3333, 0.113], ["Si", 0.0, 0.6667, 0.113], ["Si", 0.0, 0.1667, 0.113], ["C", 0.1667, 0.6667, 0.1271], ["C", 0.3333, 0.0, 0.1271], ["C", 0.1667, 0.1667, 0.1271], ["C", 0.3333, 0.5, 0.1271], ["C", 0.5, 0.8333, 0.1271], ["C", 0.5, 0.3333, 0.1271], ["C", 0.6667, 0.6667, 0.1271], ["C", 0.8333, 0.0, 0.1271], ["C", 0.6667, 0.1667, 0.1271], ["C", 0.8333, 0.5, 0.1271], ["C", 0.0, 0.8333, 0.1271], ["C", 0.0, 0.3333, 0.1271], ["Si", 0.1667, 0.6667, 0.1695], ["Si", 0.3333, 0.0, 0.1695], ["Si", 0.1667, 0.1667, 0.1695], ["Si", 0.3333, 0.5, 0.1695], ["Si", 0.5, 0.8333, 0.1695], ["Si", 0.5, 0.3333, 0.1695], ["Si", 0.6667, 0.6667, 0.1695], ["Si", 0.8333, 0.0, 0.1695], ["Si", 0.6667, 0.1667, 0.1695], ["Si", 0.8333, 0.5, 0.1695], ["Si", 0.0, 0.8333, 0.1695], ["Si", 0.0, 0.3333, 0.1695], ["C", 1.0, 0.5, 0.1835], ["C", 0.1667, 0.8333, 0.1835], ["C", 0.0, 0.0, 0.1835], ["C", 0.1667, 0.3333, 0.1835], ["C", 0.3333, 0.6667, 0.1835], ["C", 0.3333, 0.1667, 0.1835], ["C", 0.5, 0.5, 0.1835], ["C", 0.6667, 0.8333, 0.1835], ["C", 0.5, 1.0, 0.1835], ["C", 0.6667, 0.3333, 0.1835], ["C", 0.8333, 0.6667, 0.1835], ["C", 0.8333, 0.1667, 0.1835], ["Si", 1.0, 0.5, 0.226], ["Si", 0.1667, 0.8333, 0.226], ["Si", 0.0, 0.0, 0.226], ["Si", 0.1667, 0.3333, 0.226], ["Si", 0.3333, 0.6667, 0.226], ["Si", 0.3333, 0.1667, 0.226], ["Si", 0.5, 0.5, 0.226], ["Si", 0.6667, 0.8333, 0.226], ["Si", 0.5, 1.0, 0.226], ["Si", 0.6667, 0.3333, 0.226], ["Si", 0.8333, 0.6667, 0.226], ["Si", 0.8333, 0.1667, 0.226], ["C", 0.1667, 0.6667, 0.2401], ["C", 0.3333, 0.0, 0.2401], ["C", 0.1667, 0.1667, 0.2401], ["C", 0.3333, 0.5, 0.2401], ["C", 0.5, 0.8333, 0.2401], ["C", 0.5, 0.3333, 0.2401], ["C", 0.6667, 0.6667, 0.2401], ["C", 0.8333, 0.0, 0.2401], ["C", 0.6667, 0.1667, 0.2401], ["C", 0.8333, 0.5, 0.2401], ["C", 0.0, 0.8333, 0.2401], ["C", 0.0, 0.3333, 0.2401], ["H", 0.1667, 0.6667, 0.2642], ["H", 0.3333, 0.0, 0.2642], ["H", 0.1667, 0.1667, 0.2642], ["H", 0.3333, 0.5, 0.2642], ["H", 0.5, 0.8333, 0.2642], ["H", 0.5, 0.3333, 0.2642], ["H", 0.6667, 0.6667, 0.2642], ["H", 0.8333, 0.0, 0.2642], ["H", 0.6667, 0.1667, 0.2642], ["H", 0.8333, 0.5, 0.2642], ["H", 0.0, 0.8333, 0.2642], ["H", 0.0, 0.3333, 0.2642], ["O", 0.0164, 0.8134, 0.9125], ["Sc", 0.8238, 0.0093, 0.9397], ["Ti", 0.6047, 0.3053, 0.7336], ["O", 0.8527, 0.5252, 0.6962], ["Ti", 0.9801, 0.6558, 0.9299], ["O", 0.0067, 0.5039, 0.9624], ["O", 0.5141, 0.4914, 0.9629], ["Sc", 0.4765, 0.9915, 0.8763], ["O", 0.6681, 0.8278, 0.6513], ["O", 0.8444, 0.6921, 0.6509], ["O", 0.2671, 0.236, 0.836], ["O", 0.346, 0.9102, 0.7329], ["Sc", 0.5353, 0.1264, 0.8079], ["O", 0.1712, 0.8303, 0.9612], ["Ti", 0.7428, 0.3846, 0.8655], ["O", 0.1906, 0.1632, 0.7622], ["O", 0.5787, 0.9853, 0.832], ["Sc", 0.7713, 0.0047, 0.8157], ["O", 0.2799, 0.542, 0.8425], ["O", 0.3433, 0.6582, 0.6522], ["O", 0.1445, 0.5171, 0.7548], ["O", 0.7887, 0.0456, 0.8951], ["Sc", 0.0017, 0.026, 0.7391], ["Ti", 0.3609, 0.4354, 0.8283], ["O", 0.6774, 0.7039, 0.6974], ["O", 0.0731, 0.9322, 0.82], ["O", 0.2915, 0.4936, 0.9137], ["Sc", 0.3118, 0.0636, 0.7526], ["O", 0.6787, 0.3557, 0.6518], ["O", 0.2139, 0.3775, 0.7927], ["O", 0.4971, 0.0087, 0.6532], ["Sc", 0.4589, 0.7559, 0.8243], ["O", 0.5558, 0.4231, 0.7127], ["O", 0.0793, 0.8772, 0.7533], ["O", 0.154, 0.2, 0.7061], ["Ti", 0.8343, 0.861, 0.6787], ["O", 0.2372, 0.1774, 0.9042], ["O", 0.9071, 0.9622, 0.7818], ["O", 0.7885, 0.3958, 0.7577], ["O", 0.503, 0.8265, 0.7009], ["Sc", 0.2889, 0.6392, 0.885], ["O", 0.3248, 0.7936, 0.8537], ["O", 0.0009, 0.0049, 0.9605], ["O", 0.4103, 0.1593, 0.712], ["O", 0.3318, 0.9687, 0.912], ["O", 0.7162, 0.1188, 0.7839], ["Sc", 0.2277, 0.8738, 0.8259], ["Sc", 0.3968, 0.2371, 0.8731], ["O", 0.5023, 0.4984, 0.6531], ["Sc", 0.8252, 0.3342, 0.6796], ["O", 0.659, 0.3321, 0.9633], ["Sc", 0.8444, 0.5022, 0.8033], ["Ti", 0.1635, 0.52, 0.7957], ["O", 0.6741, 0.2013, 0.7109], ["O", 0.1605, 0.3318, 0.652], ["O", 0.6775, 0.8437, 0.9623], ["Ti", 0.6604, 0.4652, 0.9383], ["Ti", 0.8621, 0.2762, 0.7675], ["O", 0.5865, 0.2224, 0.8808], ["Sc", 0.3612, 0.2991, 0.687], ["Sc", 0.6746, 0.6271, 0.831], ["O", 0.9548, 0.1374, 0.8377], ["Ti", 0.4987, 0.6845, 0.6834], ["O", 0.1461, 0.817, 0.6517], ["Sc", 0.1771, 0.004, 0.9314], ["Sc", 0.6845, 0.5289, 0.6782], ["O", 0.4909, 0.9825, 0.9632], ["Sc", 0.4813, 0.0103, 0.6976], ["Ti", 0.0109, 0.1861, 0.6787], ["O", 0.1754, 0.3497, 0.9638], ["O", 0.3324, 0.1827, 0.6516], ["O", 0.9753, 0.8392, 0.699], ["O", 0.3372, 0.5073, 0.7031], ["O", 0.851, 0.1854, 0.6519], ["O", 0.9777, 0.2118, 0.7511], ["O", 0.0565, 0.6881, 0.7955], ["O", 0.8356, 0.1652, 0.9635], ["O", 0.9837, 0.0154, 0.651], ["Sc", 0.1068, 0.1381, 0.8075], ["O", 0.0068, 0.3377, 0.6979], ["O", 0.9601, 0.3908, 0.8009], ["Ti", 0.9693, 0.8175, 0.7882], ["O", 0.8134, 0.5099, 0.91], ["O", 0.4504, 0.8151, 0.906], ["O", 0.3162, 0.1692, 0.9624], ["O", 0.3758, 0.0619, 0.8472], ["Ti", 0.1253, 0.4546, 0.9355], ["Ti", 0.3601, 0.8454, 0.9383], ["O", 0.312, 0.712, 0.792], ["O", 0.4931, 0.5821, 0.8054], ["O", 0.8306, 0.6419, 0.961], ["O", 0.8712, 0.0191, 0.7017], ["O", 0.1393, 0.6723, 0.7051], ["O", 0.6765, 0.8108, 0.8336], ["O", 0.6751, 0.3241, 0.8245], ["O", 0.8227, 0.5698, 0.8466], ["O", 0.7893, 0.6541, 0.7917], ["O", 0.3355, 0.9746, 0.7907], ["Sc", 0.1762, 0.527, 0.6816], ["O", 0.1348, 0.6237, 0.9131], ["Ti", 0.0175, 0.7047, 0.6822], ["Ti", 0.9254, 0.1994, 0.8771], ["Sc", 0.1953, 0.7423, 0.7522], ["O", 0.022, 0.3015, 0.911], ["O", 0.5165, 0.3861, 0.9117], ["O", 0.5068, 0.453, 0.8537], ["O", 0.3184, 0.673, 0.9627], ["Sc", 0.1886, 0.3517, 0.7436], ["Sc", 0.3357, 0.3444, 0.9345], ["O", 0.0085, 0.5101, 0.6518], ["O", 0.8764, 0.3305, 0.8648], ["O", 0.5075, 0.2288, 0.7679]]}, "structure_after_r2scan": {"lattice_angstrom": [[9.228, 5.328, 0.0], [-9.228, 5.328, 0.0], [0.0, 0.0, 44.565]], "sites_fractional": [["Si", 0.0022, 0.5025, 0.6149], ["Si", 0.1652, 0.8325, 0.6158], ["Si", 0.9986, 0.0026, 0.6141], ["Si", 0.1659, 0.3324, 0.6148], ["Si", 0.3355, 0.6663, 0.6154], ["Si", 0.3327, 0.1671, 0.6158], ["Si", 0.4991, 0.4976, 0.6156], ["Si", 0.6653, 0.8328, 0.6146], ["Si", 0.4983, 0.001, 0.6174], ["Si", 0.6669, 0.3351, 0.6151], ["Si", 0.8352, 0.6713, 0.6138], ["Si", 0.8337, 0.168, 0.615], ["C", 0.169, 0.6676, 0.6014], ["C", 0.332, 0.9997, 0.6021], ["C", 0.1662, 0.1671, 0.6009], ["C", 0.3335, 0.4988, 0.6014], ["C", 0.4996, 0.8345, 0.6018], ["C", 0.5001, 0.3331, 0.6011], ["C", 0.6653, 0.6657, 0.6009], ["C", 0.8313, 0.0006, 0.6007], ["C", 0.6664, 0.1674, 0.602], ["C", 0.8351, 0.5028, 0.6012], ["C", 0.0011, 0.8366, 0.6008], ["C", 0.0004, 0.3347, 0.601], ["Si", 0.1674, 0.6669, 0.5588], ["Si", 0.333, 0.9997, 0.5592], ["Si", 0.1666, 0.1666, 0.5585], ["Si", 0.3333, 0.4995, 0.5587], ["Si", 0.4997, 0.8337, 0.559], ["Si", 0.5, 0.3332, 0.5587], ["Si", 0.666, 0.666, 0.5585], ["Si", 0.8326, 0.0001, 0.5584], ["Si", 0.6663, 0.1664, 0.559], ["Si", 0.8336, 0.5004, 0.5586], ["Si", 0.0005, 0.8342, 0.5584], ["Si", 0.0001, 0.3336, 0.5585], ["C", 0.1667, 0.5, 0.5444], ["C", 0.3333, 0.8333, 0.5444], ["C", 0.1667, 1.0, 0.5444], ["C", 0.3333, 0.3333, 0.5444], ["C", 0.5, 0.6667, 0.5444], ["C", 0.5, 0.1667, 0.5444], ["C", 0.6667, 0.5, 0.5444], ["C", 0.8333, 0.8333, 0.5444], ["C", 0.6667, 1.0, 0.5444], ["C", 0.8333, 0.3333, 0.5444], ["C", 0.0, 0.6667, 0.5444], ["C", 0.0, 0.1667, 0.5444], ["Si", 0.1667, 0.5, 0.5019], ["Si", 0.3333, 0.8333, 0.5019], ["Si", 0.1667, 1.0, 0.5019], ["Si", 0.3333, 0.3333, 0.5019], ["Si", 0.5, 0.6667, 0.5019], ["Si", 0.5, 0.1667, 0.5019], ["Si", 0.6667, 0.5, 0.5019], ["Si", 0.8333, 0.8333, 0.5019], ["Si", 0.6667, 1.0, 0.5019], ["Si", 0.8333, 0.3333, 0.5019], ["Si", 0.0, 0.6667, 0.5019], ["Si", 0.0, 0.1667, 0.5019], ["C", 0.1667, 0.6667, 0.4878], ["C", 0.3333, 0.0, 0.4878], ["C", 0.1667, 0.1667, 0.4878], ["C", 0.3333, 0.5, 0.4878], ["C", 0.5, 0.8333, 0.4878], ["C", 0.5, 0.3333, 0.4878], ["C", 0.6667, 0.6667, 0.4878], ["C", 0.8333, 0.0, 0.4878], ["C", 0.6667, 0.1667, 0.4878], ["C", 0.8333, 0.5, 0.4878], ["C", 0.0, 0.8333, 0.4878], ["C", 0.0, 0.3333, 0.4878], ["Si", 0.1667, 0.6667, 0.4454], ["Si", 0.3333, 0.0, 0.4454], ["Si", 0.1667, 0.1667, 0.4454], ["Si", 0.3333, 0.5, 0.4454], ["Si", 0.5, 0.8333, 0.4454], ["Si", 0.5, 0.3333, 0.4454], ["Si", 0.6667, 0.6667, 0.4454], ["Si", 0.8333, 0.0, 0.4454], ["Si", 0.6667, 0.1667, 0.4454], ["Si", 0.8333, 0.5, 0.4454], ["Si", 0.0, 0.8333, 0.4454], ["Si", 0.0, 0.3333, 0.4454], ["C", 1.0, 0.5, 0.4314], ["C", 0.1667, 0.8333, 0.4314], ["C", 0.0, 0.0, 0.4314], ["C", 0.1667, 0.3333, 0.4314], ["C", 0.3333, 0.6667, 0.4314], ["C", 0.3333, 0.1667, 0.4314], ["C", 0.5, 0.5, 0.4314], ["C", 0.6667, 0.8333, 0.4314], ["C", 0.5, 1.0, 0.4314], ["C", 0.6667, 0.3333, 0.4314], ["C", 0.8333, 0.6667, 0.4314], ["C", 0.8333, 0.1667, 0.4314], ["Si", 1.0, 0.5, 0.3889], ["Si", 0.1667, 0.8333, 0.3889], ["Si", 0.0, 0.0, 0.3889], ["Si", 0.1667, 0.3333, 0.3889], ["Si", 0.3333, 0.6667, 0.3889], ["Si", 0.3333, 0.1667, 0.3889], ["Si", 0.5, 0.5, 0.3889], ["Si", 0.6667, 0.8333, 0.3889], ["Si", 0.5, 1.0, 0.3889], ["Si", 0.6667, 0.3333, 0.3889], ["Si", 0.8333, 0.6667, 0.3889], ["Si", 0.8333, 0.1667, 0.3889], ["C", 0.1667, 0.6667, 0.3748], ["C", 0.3333, 0.0, 0.3748], ["C", 0.1667, 0.1667, 0.3748], ["C", 0.3333, 0.5, 0.3748], ["C", 0.5, 0.8333, 0.3748], ["C", 0.5, 0.3333, 0.3748], ["C", 0.6667, 0.6667, 0.3748], ["C", 0.8333, 0.0, 0.3748], ["C", 0.6667, 0.1667, 0.3748], ["C", 0.8333, 0.5, 0.3748], ["C", 0.0, 0.8333, 0.3748], ["C", 0.0, 0.3333, 0.3748], ["H", 0.1667, 0.6667, 0.3508], ["H", 0.3333, 0.0, 0.3508], ["H", 0.1667, 0.1667, 0.3508], ["H", 0.3333, 0.5, 0.3508], ["H", 0.5, 0.8333, 0.3508], ["H", 0.5, 0.3333, 0.3508], ["H", 0.6667, 0.6667, 0.3508], ["H", 0.8333, 0.0, 0.3508], ["H", 0.6667, 0.1667, 0.3508], ["H", 0.8333, 0.5, 0.3508], ["H", 0.0, 0.8333, 0.3508], ["H", 0.0, 0.3333, 0.3508], ["Si", 0.9994, 0.4974, 0.9998], ["Si", 0.1682, 0.8307, 0.9994], ["Si", 0.9983, 0.9999, 0.9976], ["Si", 0.1649, 0.3329, 0.0013], ["Si", 0.3329, 0.6678, 0.9998], ["Si", 0.3297, 0.1647, 0.9996], ["Si", 0.501, 0.4983, 1.0], ["Si", 0.6685, 0.8355, 0.9985], ["Si", 0.5011, 0.9983, 0.0007], ["Si", 0.6634, 0.3292, 0.0007], ["Si", 0.8318, 0.6609, 0.9983], ["Si", 0.8341, 0.1671, 0.0004], ["C", 0.165, 0.6647, 0.0141], ["C", 0.3329, 0.999, 0.0135], ["C", 0.164, 0.1649, 0.0137], ["C", 0.3344, 0.5005, 0.0134], ["C", 0.501, 0.8319, 0.0141], ["C", 0.4975, 0.3306, 0.0142], ["C", 0.668, 0.6666, 0.0126], ["C", 0.8345, 0.9999, 0.0138], ["C", 0.6664, 0.1653, 0.0141], ["C", 0.8323, 0.497, 0.0137], ["C", 0.9993, 0.8315, 0.0116], ["C", 0.9997, 0.3334, 0.0146], ["Si", 0.1662, 0.6664, 0.0564], ["Si", 0.3331, 0.9998, 0.0562], ["Si", 0.1656, 0.1659, 0.0562], ["Si", 0.3339, 0.5004, 0.0562], ["Si", 0.5004, 0.8329, 0.0563], ["Si", 0.4992, 0.3325, 0.0564], ["Si", 0.6672, 0.6669, 0.0558], ["Si", 0.8338, 0.9999, 0.0561], ["Si", 0.6665, 0.1662, 0.0565], ["Si", 0.8333, 0.4996, 0.0562], ["Si", 0.9995, 0.8329, 0.0555], ["Si", 0.9998, 0.3333, 0.0567], ["C", 0.1667, 0.5, 0.0705], ["C", 0.3333, 0.8333, 0.0705], ["C", 0.1667, 1.0, 0.0705], ["C", 0.3333, 0.3333, 0.0705], ["C", 0.5, 0.6667, 0.0705], ["C", 0.5, 0.1667, 0.0705], ["C", 0.6667, 0.5, 0.0705], ["C", 0.8333, 0.8333, 0.0705], ["C", 0.6667, 1.0, 0.0705], ["C", 0.8333, 0.3333, 0.0705], ["C", 0.0, 0.6667, 0.0705], ["C", 0.0, 0.1667, 0.0705], ["Si", 0.1667, 0.5, 0.113], ["Si", 0.3333, 0.8333, 0.113], ["Si", 0.1667, 1.0, 0.113], ["Si", 0.3333, 0.3333, 0.113], ["Si", 0.5, 0.6667, 0.113], ["Si", 0.5, 0.1667, 0.113], ["Si", 0.6667, 0.5, 0.113], ["Si", 0.8333, 0.8333, 0.113], ["Si", 0.6667, 1.0, 0.113], ["Si", 0.8333, 0.3333, 0.113], ["Si", 0.0, 0.6667, 0.113], ["Si", 0.0, 0.1667, 0.113], ["C", 0.1667, 0.6667, 0.1271], ["C", 0.3333, 0.0, 0.1271], ["C", 0.1667, 0.1667, 0.1271], ["C", 0.3333, 0.5, 0.1271], ["C", 0.5, 0.8333, 0.1271], ["C", 0.5, 0.3333, 0.1271], ["C", 0.6667, 0.6667, 0.1271], ["C", 0.8333, 0.0, 0.1271], ["C", 0.6667, 0.1667, 0.1271], ["C", 0.8333, 0.5, 0.1271], ["C", 0.0, 0.8333, 0.1271], ["C", 0.0, 0.3333, 0.1271], ["Si", 0.1667, 0.6667, 0.1695], ["Si", 0.3333, 0.0, 0.1695], ["Si", 0.1667, 0.1667, 0.1695], ["Si", 0.3333, 0.5, 0.1695], ["Si", 0.5, 0.8333, 0.1695], ["Si", 0.5, 0.3333, 0.1695], ["Si", 0.6667, 0.6667, 0.1695], ["Si", 0.8333, 0.0, 0.1695], ["Si", 0.6667, 0.1667, 0.1695], ["Si", 0.8333, 0.5, 0.1695], ["Si", 0.0, 0.8333, 0.1695], ["Si", 0.0, 0.3333, 0.1695], ["C", 1.0, 0.5, 0.1835], ["C", 0.1667, 0.8333, 0.1835], ["C", 0.0, 0.0, 0.1835], ["C", 0.1667, 0.3333, 0.1835], ["C", 0.3333, 0.6667, 0.1835], ["C", 0.3333, 0.1667, 0.1835], ["C", 0.5, 0.5, 0.1835], ["C", 0.6667, 0.8333, 0.1835], ["C", 0.5, 1.0, 0.1835], ["C", 0.6667, 0.3333, 0.1835], ["C", 0.8333, 0.6667, 0.1835], ["C", 0.8333, 0.1667, 0.1835], ["Si", 1.0, 0.5, 0.226], ["Si", 0.1667, 0.8333, 0.226], ["Si", 0.0, 0.0, 0.226], ["Si", 0.1667, 0.3333, 0.226], ["Si", 0.3333, 0.6667, 0.226], ["Si", 0.3333, 0.1667, 0.226], ["Si", 0.5, 0.5, 0.226], ["Si", 0.6667, 0.8333, 0.226], ["Si", 0.5, 1.0, 0.226], ["Si", 0.6667, 0.3333, 0.226], ["Si", 0.8333, 0.6667, 0.226], ["Si", 0.8333, 0.1667, 0.226], ["C", 0.1667, 0.6667, 0.2401], ["C", 0.3333, 0.0, 0.2401], ["C", 0.1667, 0.1667, 0.2401], ["C", 0.3333, 0.5, 0.2401], ["C", 0.5, 0.8333, 0.2401], ["C", 0.5, 0.3333, 0.2401], ["C", 0.6667, 0.6667, 0.2401], ["C", 0.8333, 0.0, 0.2401], ["C", 0.6667, 0.1667, 0.2401], ["C", 0.8333, 0.5, 0.2401], ["C", 0.0, 0.8333, 0.2401], ["C", 0.0, 0.3333, 0.2401], ["H", 0.1667, 0.6667, 0.2642], ["H", 0.3333, 0.0, 0.2642], ["H", 0.1667, 0.1667, 0.2642], ["H", 0.3333, 0.5, 0.2642], ["H", 0.5, 0.8333, 0.2642], ["H", 0.5, 0.3333, 0.2642], ["H", 0.6667, 0.6667, 0.2642], ["H", 0.8333, 0.0, 0.2642], ["H", 0.6667, 0.1667, 0.2642], ["H", 0.8333, 0.5, 0.2642], ["H", 0.0, 0.8333, 0.2642], ["H", 0.0, 0.3333, 0.2642], ["O", 0.0159, 0.7974, 0.9131], ["Sc", 0.8233, 0.0194, 0.9386], ["Ti", 0.5942, 0.2909, 0.7341], ["O", 0.8505, 0.5185, 0.6964], ["Ti", 0.9671, 0.6336, 0.9297], ["O", 0.0019, 0.4944, 0.9625], ["O", 0.5062, 0.4861, 0.9629], ["Sc", 0.4834, 0.978, 0.8781], ["O", 0.6674, 0.8236, 0.6515], ["O", 0.8416, 0.6862, 0.6513], ["O", 0.251, 0.2145, 0.8372], ["O", 0.3447, 0.9001, 0.7341], ["Sc", 0.527, 0.1091, 0.8088], ["O", 0.179, 0.8295, 0.9618], ["Ti", 0.7363, 0.3742, 0.8668], ["O", 0.1788, 0.146, 0.763], ["O", 0.5688, 0.9642, 0.8315], ["Sc", 0.7554, 0.9766, 0.8137], ["O", 0.2833, 0.5283, 0.8469], ["O", 0.3408, 0.6537, 0.6525], ["O", 0.1379, 0.5017, 0.7542], ["O", 0.7328, 0.032, 0.893], ["Sc", 0.9933, 0.0058, 0.7388], ["Ti", 0.349, 0.4151, 0.8299], ["O", 0.6744, 0.6957, 0.6974], ["O", 0.0635, 0.9144, 0.8204], ["O", 0.2538, 0.4588, 0.9139], ["Sc", 0.3056, 0.0511, 0.7537], ["O", 0.6774, 0.3496, 0.652], ["O", 0.1993, 0.3595, 0.7944], ["O", 0.4968, 0.0044, 0.6535], ["Sc", 0.4451, 0.733, 0.8261], ["O", 0.5518, 0.4116, 0.7127], ["O", 0.075, 0.8606, 0.7539], ["O", 0.1492, 0.1895, 0.7066], ["Ti", 0.831, 0.8518, 0.6783], ["O", 0.2314, 0.1629, 0.9052], ["O", 0.8982, 0.9427, 0.7816], ["O", 0.7771, 0.3804, 0.7583], ["O", 0.5008, 0.8193, 0.7014], ["Sc", 0.2737, 0.6242, 0.8874], ["O", 0.3165, 0.7789, 0.8554], ["O", 0.9966, 0.0025, 0.9601], ["O", 0.4024, 0.1475, 0.7131], ["O", 0.3338, 0.9632, 0.9121], ["O", 0.704, 0.0992, 0.7833], ["Sc", 0.2231, 0.863, 0.8278], ["Sc", 0.3891, 0.2175, 0.8742], ["O", 0.5018, 0.4952, 0.6531], ["Sc", 0.8218, 0.3269, 0.68], ["O", 0.6532, 0.3274, 0.9636], ["Sc", 0.8336, 0.4822, 0.8035], ["Ti", 0.1499, 0.5018, 0.7944], ["O", 0.6683, 0.1914, 0.7113], ["O", 0.1578, 0.3258, 0.6523], ["O", 0.6824, 0.8536, 0.9622], ["Ti", 0.6485, 0.4574, 0.9391], ["Ti", 0.8475, 0.256, 0.7667], ["O", 0.5829, 0.2107, 0.8822], ["Sc", 0.3558, 0.2903, 0.6871], ["Sc", 0.6619, 0.6063, 0.8307], ["O", 0.9291, 0.1107, 0.8378], ["Ti", 0.496, 0.6775, 0.6832], ["O", 0.1454, 0.8136, 0.6522], ["Sc", 0.1728, 0.991, 0.9319], ["Sc", 0.681, 0.5203, 0.6783], ["O", 0.4994, 0.9905, 0.9637], ["Sc", 0.4749, 0.9999, 0.6976], ["Ti", 0.0056, 0.1767, 0.6783], ["O", 0.1644, 0.3402, 0.9641], ["O", 0.3311, 0.177, 0.6519], ["O", 0.9719, 0.8305, 0.6997], ["O", 0.335, 0.4991, 0.7026], ["O", 0.8491, 0.1798, 0.6522], ["O", 0.9668, 0.1927, 0.7515], ["O", 0.0462, 0.6684, 0.7959], ["O", 0.8414, 0.1735, 0.9639], ["O", 0.9831, 0.0096, 0.6512], ["Sc", 0.0927, 0.1195, 0.8083], ["O", 0.0034, 0.3291, 0.6987], ["O", 0.9473, 0.3699, 0.8001], ["Ti", 0.9623, 0.7973, 0.7887], ["O", 0.7982, 0.4972, 0.9099], ["O", 0.4387, 0.7974, 0.9076], ["O", 0.3124, 0.162, 0.9629], ["O", 0.3778, 0.0496, 0.8475], ["Ti", 0.084, 0.4059, 0.9337], ["Ti", 0.3662, 0.8479, 0.9408], ["O", 0.3002, 0.6918, 0.7935], ["O", 0.479, 0.5601, 0.8062], ["O", 0.8248, 0.6336, 0.961], ["O", 0.8677, 0.0098, 0.7017], ["O", 0.1368, 0.6647, 0.7056], ["O", 0.6642, 0.789, 0.8347], ["O", 0.6723, 0.3054, 0.8257], ["O", 0.8126, 0.5546, 0.8466], ["O", 0.7806, 0.6364, 0.7919], ["O", 0.3266, 0.9561, 0.7915], ["Sc", 0.1737, 0.5178, 0.6815], ["O", 0.0947, 0.5737, 0.9111], ["Ti", 0.0163, 0.6977, 0.6822], ["Ti", 0.8902, 0.1716, 0.876], ["Sc", 0.1919, 0.7328, 0.7526], ["O", 0.9895, 0.2302, 0.912], ["O", 0.5047, 0.3757, 0.9121], ["O", 0.4984, 0.4278, 0.8536], ["O", 0.3271, 0.6807, 0.9634], ["Sc", 0.1748, 0.3311, 0.7437], ["Sc", 0.3242, 0.3294, 0.9352], ["O", 0.0068, 0.5058, 0.6523], ["O", 0.8807, 0.3316, 0.8674], ["O", 0.4983, 0.2152, 0.7691]]}, "definitions": "The barrier for holes is the channel's valence edge less the insulator's, and that for electrons is the insulator's conduction edge less the channel's. By our own rule, the glass's valence edge passes over one filled level for every 20 anions, which in oxides usually puts it 0.2 to 0.7 eV under the highest, and with nitrogen can put it further. Its conduction edge passes over up to as many empty levels that are spread over fewer than ten atoms.", "run_times": ["r²SCAN and HSE06 on the channel's crystal (8 atoms): 8 s on 16 vCPUs (Intel Xeon).", "melt, quench and vibrations of the glass with PET-MAD, 6 runs (108 atoms): 1,281 to 2,616 s each on 4 vCPUs (AMD EPYC, Intel Xeon).", "r²SCAN relaxation of the glass in the DFT code, 6 runs (108 atoms): 129 to 663 s each on 16 vCPUs (AMD EPYC, Intel Xeon).", "levels of the glass in the DFT code, once with HSE06 and twice with dielectric-dependent PBE0, 6 runs (108 atoms): 391 to 522 s each on 16 vCPUs (AMD EPYC, Intel Xeon).", "melt and quench of the insulator on the channel with PET-MAD, 10 runs (280 atoms): 583 to 1,623 s each on 16 vCPUs (AMD EPYC, Intel Xeon).", "r²SCAN relaxation of the stack in the DFT code, 10 runs (376 atoms): 268 to 751 s each on 16 vCPUs (AMD EPYC, Intel Xeon)."]}